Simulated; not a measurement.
{"formula": "SrFeIrP2", "space_group": "I-4m2", "property": "altermagnetism and spin splitting", "method": {"name": "r²SCAN", "program": "dft", "known_error": "Its classing of a given order agreed with a second analysis for all 137 antiferromagnets in our tests, so it is as sure as the calculated order and structure."}, "notes": ["In the calculated order, spins are opposed in all of the Fe–Fe pairs at 3.95 Å and in none at 5.59 Å. The real crystal's pattern can be another.", "The values leave out spin–orbit coupling.", "The remaining notes are on the crystal's structure and ground state.", "r²SCAN puts the magnetic metals Cr, Fe and Co too low in energy beside many of their compounds, so one that has been made can seem unstable, most of all where that element is among its competing phases.", "r²SCAN can give a metal moments that are too large, or that the real one lacks, and can choose the wrong order."], "caution": "The crystal's structure or ground state is in some doubt; see the notes after the results.", "values": {"is_altermagnet": false, "largest_spin_moment_within_a_sphere_μB": 2.19}, "structure": {"cell": {"a": 3.95, "c": 11.642}, "sites": [["Sr", "2a", 0, 0, 0], ["Fe", "2c", 0, 0.5, 0.25], ["Ir", "2d", 0, 0.5, 0.75], ["P", "4e", 0, 0, 0.3527]], "relaxed_in": "r²SCAN", "starting_structure": "a calculated one from the Alexandria database"}, "ground_state": {"method": "r²SCAN", "program": "dft", "energy_above_hull_meV_per_atom": 74, "magnetic_order": "antiferromagnetic"}, "notes_on_the_results": {"notes": ["It isn't an altermagnet, since a translation takes one spin's atoms to the other's, which makes the two spins' bands the same at every k-point. None of the orders that were searched is one.", "The remaining notes are on the crystal's structure and ground state.", "In its magnetic order, a distortion strains the crystal by up to 0.5%, which is averaged out in the structure that is given."]}}